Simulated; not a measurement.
{"formula": "MgH2", "space_group": "Pbcn", "property": "band gap", "method": {"name": "HSE06, without phonons or spin–orbit coupling, but for the values that name the coupling", "program": "dft"}, "notes": ["HSE06's band edges were sought on its k-mesh, at points where the ground state's bands lie at or near their edges, and where its own levels pointed to a narrower gap. So a place that symmetry doesn't fix is usually taken from those bands, and is only rough.", "Coordinates of k are in the reciprocal axes of the conventional cell."], "structure": {"cell": {"a": 4.474, "b": 5.402, "c": 4.903}, "sites": [["Mg", "4c", 0, 0.1658, 0.25], ["H", "8d", 0.2281, 0.1099, 0.5804]], "relaxed_in": "r²SCAN", "starting_structure": "a calculated one from the Materials Project"}, "values": {"band_gap_eV": 4.73, "gap_type": "indirect", "valence_top_at": "Γ", "conduction_bottom_at": "near k = (0.35, 0, 0)", "least_direct_gap_eV": 4.88, "least_direct_gap_at": "Γ", "band_gap_with_spin_orbit_eV": 4.73}, "ground_state": {"method": "r²SCAN", "program": "dft", "energy_above_hull_meV_per_atom": 0, "band_gap_eV": 4.29, "magnetic_order": "none"}, "notes_on_the_results": {"notes": ["Spin–orbit coupling doesn't change the gap in r²SCAN on this structure, and so is taken not to change HSE06's."], "on_the_method": {"known_error": "In our tests on crystals other than halides to which it gave 4 to 6 eV, HSE06 missed 14 measured band gaps by 0.4 eV on average, nearly always too narrow, and 28 edges of absorption by as much, either way."}}, "run_times": {"this_property": ["HSE06 single point with band energies (12 atoms, 54 k-points, bands at 6 k-points): 5 s on 16 vCPUs (AMD EPYC).", "r²SCAN+SOC single point with band energies (12 atoms, 96 k-points, with a search for the band edges over many further k-points): 6 s on 16 vCPUs (AMD EPYC).", "Together these used 2.9 vCPU-minutes.", "Of these, the runs added for a study of the band edges with spin–orbit coupling (methods run: r²SCAN+SOC) used 96 vCPU-seconds.", "A calculation may also rest on runs that weren't added for it."]}}